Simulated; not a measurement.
{"formula": "Bi2CdO2Se2", "space_group": "P4_2/nmc", "property": "electric field gradients and quadrupole couplings", "method": {"name": "r²SCAN", "program": "dft", "known_error": "In our tests on 74 crystals, 83 quadrupole couplings of various elements lay typically 10% from the measured ones, and within 25% four times in five, though small ones can be far off."}, "notes": ["The gradients are for atoms at rest. Vzz is the tensor's principal value of largest size. A coupling is the size of eQVzz/h, for the isotope's tabulated quadrupole moment Q (Stone, IAEA, INDC(NDS)-0833, 2021, and for Bi arXiv:2503.19488). The gradients are calculated with harder PAW data than usual, which can change the gradients at elements other than Bi by about a tenth.", "Spin–orbit coupling is left out, which can move the gradients at and beside Bi. In our tests it moved some heavy elements' by next to nothing, and Bi's in Bi₂Se₃ by over half.", "The remaining notes are on the crystal's structure and ground state.", "Without spin–orbit coupling, the gap in r²SCAN of a compound of Pb, Bi or Po can be far wider than the real one, as it is in PbTe and Bi₂Te₃.", "With spin–orbit coupling a gap in r²SCAN is usually too narrow, so it needn't be nearer the real one than the gap without."], "values": {"sites": {"Bi": {"Vzz_1e21_V_per_m2": -10.7, "asymmetry": 0.42, "Vzz_axis": "along c", "isotope": "209Bi", "quadrupole_coupling_size_MHz": 109, "highest_NQR_line_MHz": 17.9}, "Cd": {"Vzz_1e21_V_per_m2": -5.35, "asymmetry": 0.0}, "O": {"Vzz_1e21_V_per_m2": -0.56, "asymmetry": 0.62, "isotope": "17O", "quadrupole_coupling_size_MHz": 0.348, "highest_NQR_line_MHz": 0.098}, "Se": {"Vzz_1e21_V_per_m2": -12.7, "asymmetry": 0.19}}}, "structure": {"origin_choice": 2, "cell": {"a": 3.947, "c": 18.782}, "sites": [["Bi", "4d", 0.25, 0.25, 0.0662], ["Cd", "2a", 0.75, 0.25, 0.75], ["O", "4c", 0.75, 0.25, 0.5008], ["Se", "4d", 0.25, 0.25, 0.345]], "relaxed_in": "r²SCAN", "starting_structure": "a calculated one, made by putting other elements into a structure from the Materials Project or the Crystallography Open Database and relaxing it with the learned potential PET-OMat"}, "ground_state": {"method": "r²SCAN", "program": "dft", "energy_above_hull_meV_per_atom": 20, "magnetic_order": "none"}, "notes_on_the_results": {"notes": ["By Löwdin's projections, Bi's p orbital along the axis of Vzz holds 0.63 electrons, and the two across it 0.58 each on average. These counts move charge from anions to cations, so they compare only between sites with like neighbours, and to about 0.03 electron. In our tests an imbalance of under 0.2 electron followed the gradient poorly."]}, "run_times": {"this_property": ["r²SCAN single point with electric field gradients (14 atoms, 128 k-points, 800 eV cutoff): 58 s on 4 vCPUs (Intel Xeon).", "r²SCAN single point (14 atoms, 128 k-points): 40 s on 4 vCPUs (Intel Xeon).", "Together these used 6.5 vCPU-minutes."]}}